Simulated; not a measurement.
{"formula": "Co2FeGe", "space_group": "Fm-3m", "property": "band gap", "method": {"name": "HSE06, without phonons or spin–orbit coupling", "program": "dft"}, "notes": ["HSE06 exaggerates a metal's splitting of the spins, and can make a half-metal of one that really has no such gap, or no moments.", "The remaining notes are on the crystal's structure and ground state.", "r²SCAN can give a metal moments that are too large, or that the real one lacks, and can choose the wrong order."], "caution": "Some of these results are doubtful; see the notes after them.", "values": {"band_gap_eV": 0.0, "gap_of_one_spin_eV": 1.87}, "structure": {"cell": {"a": 5.703}, "sites": [["Co", "8c", 0.25, 0.25, 0.25], ["Fe", "4a", 0, 0, 0], ["Ge", "4b", 0.5, 0.5, 0.5]], "relaxed_in": "r²SCAN", "starting_structure": "a calculated one from the Materials Project"}, "ground_state": {"method": "r²SCAN", "program": "dft", "energy_above_hull_meV_per_atom": 0, "band_gap_eV": 0.0, "magnetic_order": "ferromagnetic"}, "notes_on_the_results": {"notes": ["It is a half-metal in HSE06: the minority spin has a gap of 1.87 eV, with the Fermi level about 0.5 eV above the gap's lower edge.", "In r²SCAN it is a half-metal too."], "on_the_method": {"known_error": "In our tests HSE06 and r²SCAN disagreed on which magnets are half-metals, as on Co₂MnSi and Co₂FeSi, and we have no test of one spin's gap against measurement."}}, "run_times": {"this_property": ["HSE06 single point with band energies, 2 runs (4 atoms, 7×7×7 k-mesh, spin-polarised): 20 s (bands at 1 k-point) and 74 s (bands at 7 k-points) on 16 vCPUs.", "HSE06 single point (4 atoms, 7×7×7 k-mesh, spin-polarised): 16 s on 16 vCPUs (AMD EPYC).", "Together these used 29 vCPU-minutes."]}}